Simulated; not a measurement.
{"formula": "Mg3Sb2", "space_group": "P-3m1", "property": "shifts of the vibrations at Γ with pressure", "method": {"name": "harmonic modes at Γ, from force constants by displacements in r²SCAN+rVV10, in cells with 2% less and more volume, with the shape and atoms relaxed", "program": "The DFT code, with our own scripts for the modes and their slopes", "known_error": "In our tests on 14 insulators without moments, half of 62 measured slopes, all under 10 cm⁻¹ per GPa, were met within 0.4, and nine in ten within 1.1."}, "notes": ["A Grüneisen parameter is −d ln ν/d ln V, and a slope is that times the frequency over the bulk modulus, both at zero pressure and 0 K.", "In our tests, two codes' Grüneisen parameters differed by up to 0.15 for lines above 170 cm⁻¹, and mostly by up to 0.4 for those from 90 to 150, and none under 90 was compared. For a line near 90 cm⁻¹ that pressure softens fast, they were −5.9 and −4.4.", "Polar modes are taken at their transverse frequencies.", "The values leave out spin–orbit coupling.", "The remaining notes are on the crystal's structure and ground state.", "A real form can lie above another if it is made at high pressure or temperature. DFT can also misrank two forms, as r²SCAN puts rutile above anatase, and hcp Co above bcc.", "Without spin–orbit coupling, a narrow gap in r²SCAN+rVV10 of a compound of Sb, Te, Hg or Tl can be too wide as well as too narrow.", "With spin–orbit coupling a gap in r²SCAN+rVV10 is usually too narrow, so it needn't be nearer the real one than the gap without."], "caution": "The crystal's structure or ground state is in some doubt; see the notes after the results.", "values": {"highest_mode_slope_cm-1_per_GPa": 5.2, "highest_mode_gruneisen_parameter": 0.98, "least_gruneisen_parameter_of_modes_from_50_cm-1": 0.98, "modes": [{"frequency_cm-1": 78, "symmetry": "Eg", "allowed_in": "Raman", "gruneisen_parameter": 1.4, "slope_cm-1_per_GPa": 2.3, "kinetic_energy_and_motion": "Sb 91%"}, {"frequency_cm-1": 122, "symmetry": "Eu", "allowed_in": "infrared", "gruneisen_parameter": 4.7, "slope_cm-1_per_GPa": 12.3, "kinetic_energy_and_motion": "Mg 93%; stretches Mg–Sb"}, {"frequency_cm-1": 123, "symmetry": "A1g", "allowed_in": "Raman", "gruneisen_parameter": 1.2, "slope_cm-1_per_GPa": 3.0, "kinetic_energy_and_motion": "Sb 99%"}, {"frequency_cm-1": 147, "symmetry": "A2u", "allowed_in": "infrared", "gruneisen_parameter": 2.8, "slope_cm-1_per_GPa": 8.6, "kinetic_energy_and_motion": "Mg 80%, Sb 20%; stretches Mg–Sb"}, {"frequency_cm-1": 223, "symmetry": "A1g", "allowed_in": "Raman", "gruneisen_parameter": 1.49, "slope_cm-1_per_GPa": 7.0, "kinetic_energy_and_motion": "Mg 99%"}, {"frequency_cm-1": 231, "symmetry": "Eu", "allowed_in": "infrared", "gruneisen_parameter": 1.2, "slope_cm-1_per_GPa": 5.8, "kinetic_energy_and_motion": "Mg 84%, Sb 16%"}, {"frequency_cm-1": 250, "symmetry": "Eg", "allowed_in": "Raman", "gruneisen_parameter": 1.31, "slope_cm-1_per_GPa": 6.9, "kinetic_energy_and_motion": "Mg 91%"}, {"frequency_cm-1": 253, "symmetry": "A2u", "allowed_in": "infrared", "gruneisen_parameter": 0.98, "slope_cm-1_per_GPa": 5.2, "kinetic_energy_and_motion": "Mg 97%"}], "bulk_modulus_GPa": 47, "percent_change_of_axes_for_1_percent_of_volume": {"a": 0.31, "c": 0.37}}, "measured": ["Measured: bulk modulus 36.4 GPa (resonant ultrasound spectroscopy).", "Measured: bulk modulus 38 GPa (trigonal CaAl2Si2-type, 300 K, equation of state fit to powder XRD)."], "structure": {"cell": {"a": 4.554, "c": 7.216}, "sites": [["Mg", "1a", 0, 0, 0], ["Mg", "2d", "1/3", "2/3", 0.3666], ["Sb", "2d", "1/3", "2/3", 0.7721]], "relaxed_in": "r²SCAN+rVV10", "starting_structure": "a measured one from the Crystallography Open Database"}, "ground_state": {"method": "r²SCAN+rVV10", "program": "dft", "energy_above_hull_meV_per_atom": 7, "magnetic_order": "none"}, "notes_on_the_results": {"notes": ["A separate calculation of its harmonic spectrum, by frozen waves, found no imaginary mode at its own wavevectors.", "The remaining notes are on the crystal's structure and ground state.", "The crystal lies 7 meV per atom above another structure of this formula, one from the Materials Project in space group Ia-3."]}, "run_times": {"this_property": ["r²SCAN+rVV10 relaxation in a fixed cell, 5 runs (5 atoms, 320 k-points): from 7 s (1 step) to 13 s (3 steps) on 4 vCPUs (AMD EPYC), summing to 46 s.", "r²SCAN+rVV10 finite-difference Γ-point phonons with their ground state, 3 runs (5 atoms, 144 k-points): 14 to 19 s each on 16 vCPUs (AMD EPYC), summing to 47 s.", "Together these used 16 vCPU-minutes."]}}